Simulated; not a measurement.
{"formula": "CuWO4", "space_group": "P2_1/c", "property": "electric field gradients and quadrupole couplings", "method": {"name": "r²SCAN+U (U = 3 eV on Cu and 3 eV on W)", "program": "dft", "known_error": "In our tests on 74 crystals, none a known magnet or with a U, 83 quadrupole couplings lay typically 10% from the measured ones, but small ones can be far off, and in four salts with nearly degenerate d orbitals Fe's Mössbauer splittings were mostly 1.6 to 3 times too large."}, "notes": ["The gradients are for atoms at rest. Vzz is the tensor's principal value of largest size. A coupling is the size of eQVzz/h, for the isotope's tabulated quadrupole moment Q (Stone, IAEA, INDC(NDS)-0833, 2021). A site's number counts its element's sites in the structure's order.", "Spin–orbit coupling is left out, which can move the gradients at and beside W. In our tests it moved some heavy elements' by next to nothing, and Bi's in Bi₂Se₃ by over half.", "We haven't compared a gradient at W with measurement, so the known error doesn't cover it.", "The gradients are those of the magnetic state, whose order, uneven filling of the orbitals or slight distortion can give a site a gradient or an asymmetry that the structure's symmetry forbids. Where it makes a site's atoms differ, the largest is given. An NQR line leaves out the hyperfine field of that order, which would split it.", "The remaining notes are on the crystal's structure and ground state.", "In our tests on ten oxides and oxychlorides of divalent Cu, the gap in r²SCAN with a U missed measured ones by 0.4 eV on average, and was from 1.0 too narrow to 0.4 too wide.", "r²SCAN+U can choose the wrong magnetic order, or give one to a crystal that really has none."], "caution": "The crystal's structure or ground state is in some doubt; see the notes after the results.", "structure": {"cell": {"a": 5.396, "b": 4.64, "c": 5.604, "beta": 109.62}, "sites": [["Cu", "2a", 0, 0, 0], ["W", "2d", 0.5, 0, 0.5], ["O", "4e", 0.1904, 0.2016, 0.4142], ["O", "4e", 0.3566, 0.7107, 0.6821]], "relaxed_in": "r²SCAN+U (U = 3 eV on Cu and 3 eV on W)", "starting_structure": "a calculated one from the Open Quantum Materials Database"}, "values": {"sites": {"Cu": {"Vzz_1e21_V_per_m2": -16.7, "asymmetry": 0.49, "Vzz_axis": "at 88° to its shortest bond (to O)", "isotope": "63Cu", "quadrupole_coupling_size_MHz": 88.7, "highest_NQR_line_MHz": 46.1}, "W": {"Vzz_1e21_V_per_m2": -57.6, "asymmetry": 0.29}, "O1": {"Vzz_1e21_V_per_m2": 3.77, "asymmetry": 0.06, "isotope": "17O", "quadrupole_coupling_size_MHz": 2.33, "highest_NQR_line_MHz": 0.699}, "O2": {"Vzz_1e21_V_per_m2": -4.05, "asymmetry": 0.79, "isotope": "17O", "quadrupole_coupling_size_MHz": 2.5, "highest_NQR_line_MHz": 0.686}}}, "ground_state": {"method": "r²SCAN+U", "program": "dft", "energy_above_hull_meV_per_atom": 88, "magnetic_order": "antiferromagnetic"}, "notes_on_the_results": {"notes": ["By Löwdin's projections, Cu's d orbitals hold 9.22 electrons, and dxy + dx²−y² − (dxz + dyz)/2 − dz² is −0.64, with z along the axis of Vzz. These counts move charge from anions to cations, so they compare only between sites with like neighbours, and to about 0.03 electron. A positive imbalance makes Vzz more positive, but uneven p orbitals, which aren't counted, often outweigh it.", "The remaining notes are on the crystal's structure and ground state.", "The crystal lies 88 meV per atom above another structure of this formula, a measured one (COD 2101692) in space group P-1.", "The electrons with a U may settle in several states, and this is the lowest that a search found in this cell."]}, "run_times": {"this_property": ["r²SCAN+U single point with electric field gradients (24 atoms, 144 k-points, spin-polarised): 41 s on 16 vCPUs (AMD EPYC).", "r²SCAN+U single point (24 atoms, 144 k-points, spin-polarised): 55 s on 16 vCPUs (AMD EPYC).", "Together these used 26 vCPU-minutes."]}}